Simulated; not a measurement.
{"formula": "C12H12CoN4O4", "space_group": "C2/c", "property": "magnetic ground state among collinear orders", "method": {"name": "r²SCAN+rVV10", "program": "dft", "known_error": "On insulators without a U in our tests, it told rightly whether a magnet has a net moment or is an antiferromagnet in 124 of 135, missed measured ordered moments by 0.4 μB on average, and gave an order to 9 of 22 that really have none. Its competing phases and elements may have used one too. Put on one zero, their energies agreed within 0.13 meV per atom in nine of ten, but about one magnetic run in fifty ended in another state."}, "notes": ["The moments are spins alone, and a site's is that within a sphere whose radius is about 0.4 of its atom's shortest bond.", "A label such as O1 counts that element's sites, in the structure's order.", "Without a U, the gap in r²SCAN+rVV10 of a compound with moments on an open d shell can be several times too narrow."], "caution": "Some of these results are doubtful; see the notes after them.", "values": {"magnetic_order": "antiferromagnetic", "kind_of_order_is_decided_in_this_method": true, "net_moment_μB_per_formula_unit": 0.0, "site_moments_μB": {"Co": [2.59, -2.59], "O1": [0.03, -0.03], "O2": [0.03, -0.03], "N2": [0.03, -0.03]}, "list_of_orders": [{"order": "the ground state's order (spins opposed in all of the Co–Co pairs at 5.49 Å, all at 8.27 Å and half at 8.45 Å)", "energy_meV_per_magnetic_atom": -10.7}, {"order": "spins opposed in all of the Co–Co pairs at 5.49 Å, none at 8.27 Å and half at 8.45 Å", "energy_meV_per_magnetic_atom": -10.7}, {"order": "spins opposed in all of the Co–Co pairs at 5.49 Å, half at 8.27 Å and half at 8.45 Å", "energy_meV_per_magnetic_atom": -10.7}, {"order": "spins opposed in none of the Co–Co pairs at 5.49 Å, none at 8.27 Å and all at 8.45 Å", "energy_meV_per_magnetic_atom": 0.0}, {"order": "parallel spins", "energy_meV_per_magnetic_atom": 0}]}, "structure": {"cell": {"a": 15.986, "b": 5.49, "c": 16.132, "beta": 116.48}, "sites": [["Co", "4e", 0, 0.1662, 0.25], ["C", "8f", 0.0008, 0.3328, 0.7026], ["C", "8f", 0.1549, 0.288, 0.5725], ["C", "8f", 0.1966, 0.0383, 0.3995], ["C", "8f", 0.2005, 0.3198, 0.2967], ["C", "8f", 0.2042, 0.1554, 0.655], ["C", "8f", 0.2082, 0.4489, 0.5473], ["O", "8f", 0.002, 0.1292, 0.6676], ["O", "8f", -0.0005, 0.4629, 0.3328], ["N", "8f", 0.0627, 0.2548, 0.5199], ["N", "8f", 0.1489, 0.1704, 0.3221], ["H", "8f", 0.0251, 0.1762, 0.5493], ["H", "8f", 0.0293, 0.3514, 0.4606], ["H", "8f", 0.1546, 0.0774, 0.9204], ["H", "8f", 0.1625, 0.4239, 0.2339], ["H", "8f", 0.1674, 0.0315, 0.6794], ["H", "8f", 0.1752, 0.4458, -0.016]], "relaxed_in": "r²SCAN+rVV10", "starting_structure": "a measured one from the Crystallography Open Database"}, "ground_state": {"method": "r²SCAN+rVV10", "program": "dft", "energy_above_hull_meV_per_atom": 161}, "notes_on_the_results": {"notes": ["By their coarse meshes of k-points, the list's energies can be several meV off.", "Spins are opposed in all of the Co–Co pairs at 5.49 Å. The spins form (110) layers 1.7 to 3.4 Å apart, two up and two down.", "This is the lowest state found from ten collinear starts. The list's distances and energies, per Co, are from rougher runs with fewer k-points, on the structure relaxed from parallel spins. With the two compared states relaxed and with the full k-points, this state lies 10.7 meV per Co below parallel spins. The list leaves out further states, from 0.0 up."]}}